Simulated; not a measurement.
{"fragment": "CH3C(CH3)O", "formula": "C3H6O", "face": "C54-TiSi₂(131)", "about": "Part of a network of reactions for the thermal atomic layer deposition of TiSi2 on itself. The slab was cut from the crystal at rev-vdW-DF2's lattice (a = 4.805, b = 8.267, c = 8.541 Å), and is 7.5 Å thick, with its lowest 50% of atoms held and Si and Ti outermost. In rev-vdW-DF2 its surface energy is 10% above that of the lowest face that was tried, (111), at chemical potentials midway between those of the film's equilibria with its two neighbouring solids. In rev-vdW-DF2's tests of this slab with Cl, CO and an adatom, a finer k-mesh than the energies' moved an energy of adsorption by up to 0.01 eV (0.8%), a wider cell (where the site was the same) by 0.008 eV (0.5%), and more held layers by 0.01 eV (0.7%), where the percentages are of those energies' mean size. By rev-vdW-DF2's static energies this ending would take up more Si even at the film's Si-poor limit, so a lone fragment here binds to a face that would probably be partly covered. The film is taken to be this form of the crystal, though it may grow in another, or be amorphous.", "method": "Plane-wave PAW DFT. rev-vdW-DF2 made the structures and vibrations, from starts that learned potentials proposed, and r²SCAN+rVV10, optB88-vdW and RPBE are single points on those structures. optB88-vdW is close kin to rev-vdW-DF2, so their agreement shows little, and RPBE has no dispersion, so it binds large fragments too weakly. A star marks what is adsorbed. Each fragment is alone in its cell on a clean face, where a film that grows is crowded and rough. Energies are electronic, with no zero-point energy unless they say so. The slab is Ti24Si48, with its lowest 36 atoms held, in a cell of 1.11 nm² by 25 Å, with a dipole correction. Its k-mesh is 2×2 shifted for structures and 3×3 shifted for energies, which are extrapolated from a Gaussian smearing of 0.2 eV. Each energy had a search for lower electronic states. rev-vdW-DF2's also tested for a magnet, and the other methods have spin only where it found one. Free molecules and solids were relaxed in rev-vdW-DF2 too, in cells and meshes of their own, and each method has one cutoff for them and the slab. Atoms count as bonded within 1.22 times the sum of their covalent radii plus 0.1 Å, and hollows of different stacking aren't told apart. Wavenumbers are with the slab held still, so by the reduced mass the stretch of a bond to one of its atoms is too low, by up to about half where that atom is much the lighter.", "search": "The learned potential PET-MAD relaxed 112 starts, which were made by docking it at random sites. It then tried 64 changes to the lowest. Another learned potential relaxed 144 more starts. DFT relaxed 5 of the proposed structures.", "known_errors": ["Against 9 binding energies of H, O and small molecules on Ru, Rh and Ir, derived from measurements, the mean absolute error was 0.33 eV (29% of the mean size) in rev-vdW-DF2, 0.49 (43%) in r²SCAN+rVV10, 0.33 (29%) in optB88-vdW and 0.29 (25%) in RPBE. In rev-vdW-DF2, all of them were too strong. RPBE's error is mostly that of NH₃ and two alkanes, which it binds too weakly or not at all. In rev-vdW-DF2, 7 differences between them of over 0.2 eV (0.61 on average) were 25% off, and 100% had the right sign. So rev-vdW-DF2 missed our pass mark (0.2 eV and 25%, with differences under 50% off and 85% right in sign). Trends between faces are barely tested. No measured case had a halogen, a precursor or a large ligand, or was on Mo or a compound.", "A random 75 early fragments were searched again, about three times as hard and from another seed. In rev-vdW-DF2 that found a state over 0.1 eV lower (3% of a mean formation energy) in 6 of them, by at most 0.8 eV. The larger ones among them had had about 50 to 65 starts on PET-MAD, where later ones have 112."], "adsorption_energy_eV": {"reaction": "CH3C(CH3)O(g) → CH3C(CH3)O*", "rev-vdW-DF2": -2.02, "r²SCAN+rVV10": -2.11, "optB88-vdW": -2.1, "RPBE": -0.98, "range": "1.13 eV, 63% of their mean size (0.09 eV without RPBE)", "signs": "agree"}, "formation_energy_eV": {"reaction": "3 CH4(g) + H2O(g) → CH3C(CH3)O* + 4 H2(g)", "rev-vdW-DF2": 0.84, "r²SCAN+rVV10": 1.13, "optB88-vdW": 0.71, "RPBE": 2.2, "range": "1.49 eV, 122% of their mean size (0.42 eV without RPBE)", "signs": "agree"}, "desorption": {"about": "Whole, by detailed balance with an ideal gas, assuming that every collision sticks with no barrier, on 15 sites a nm². It may react sooner. The adsorbate's atoms vibrate harmonically on a rigid slab, with imaginary modes and those under 50 cm⁻¹ raised to that, which understates the entropy of what is loosely bound.", "°C": [200, 300, 400], "rev-vdW-DF2_zero_point_change_on_adsorbing_eV": 0.05, "free_energy_of_adsorption_at_10_Pa_eV": {"rev-vdW-DF2": [-0.59, -0.3, -0.02], "r²SCAN+rVV10": [-0.68, -0.39, -0.1], "optB88-vdW": [-0.67, -0.38, -0.1], "RPBE": [0.45, 0.74, 1.02]}, "log10_rate_constant_per_s": {"rev-vdW-DF2": [-2.3, 1.3, 3.8], "r²SCAN+rVV10": [-3.2, 0.6, 3.2], "optB88-vdW": [-3.2, 0.6, 3.2], "RPBE": [8.8, 10.5, 11.6], "range": [12.0, 9.9, 8.4], "range_without_RPBE": [0.9, 0.7, 0.6]}}, "in_rev-vdW-DF2": {"bonded": "C to 1 Si; O to 1 Ti", "bonds_to_the_slab_Å": {"C5–Si(s)": [2.01], "O10–Ti(s)": [1.84]}, "own_bonds_Å": {"C1–C5": 1.53, "C5–C6": 1.52, "C5–O10": 1.43}, "bader_charge_e": -1.04, "bader_charges_e": {"C1": 0.02, "C5": -0.02, "C6": 0.03, "O10": -1.06}, "work_function_eV": {"clean": 4.38, "with_it": 4.31}, "d_band_centre_of_the_bonded_atoms_when_clean_eV": 0.95, "largest_move_of_a_slab_atom_Å": 0.27, "wavenumbers_cm-1": "75 117 136 213 233 243 279 312 440 451 583 806 903 919 965 1074 1128 1147 1328 1348 1402 1411 1421 1436 2903 2921 2964 2988 3006 3011", "poses_and_their_eV_above_it_on_the_structures_mesh": [["C to 1 Si; O to 1 Ti", 0.0], ["C to 1 Si; O to 2 Ti", 0.18], ["C to 1 Si; O to 1 Ti", 0.26], ["C to 1 Si; O to 1 Si and 1 Ti", 0.27]], "structure_Å": "C1 0.00 0.00 2.84; H2 -1.00 0.40 3.06; H3 0.50 -0.25 3.79; H4 0.59 0.78 2.34; C5 -0.10 -1.26 1.99; C6 -0.90 -2.34 2.69; H7 -0.90 -3.27 2.10; H8 -0.44 -2.56 3.67; H9 -1.95 -2.03 2.85; O10 1.21 -1.74 1.71; Si(s) -0.76 -0.75 0.15; Ti(s) 2.01 -1.92 0.06"}, "run_times": ["a search for a fragment's poses with the learned potential PET-MAD (82 atoms): 527 s on 16 vCPUs (AMD EPYC).", "relaxations with a learned potential, and not DFT (82 atoms): 20 s on one shared H100.", "rev-vdW-DF2 relaxation of a slab, 6 runs (72 to 82 atoms): 31 to 128 s each on 16 vCPUs (AMD EPYC).", "rev-vdW-DF2 single point on a slab, with a search for lower electronic states, 3 runs (72 to 82 atoms): 14 to 420 s each on 16 vCPUs (AMD EPYC, Intel Xeon).", "r²SCAN+rVV10 single point on a slab, with a search for lower electronic states, 2 runs (72 to 82 atoms): 104 to 139 s each on 16 vCPUs (AMD EPYC).", "optB88-vdW single point on a slab, with a search for lower electronic states, 2 runs (72 to 82 atoms): 31 to 52 s each on 16 vCPUs (AMD EPYC, Intel Xeon).", "RPBE single point on a slab, with a search for lower electronic states, 2 runs (72 to 82 atoms): 38 to 40 s each on 16 vCPUs (AMD EPYC, Intel Xeon).", "rev-vdW-DF2 force constants of an adsorbate by finite differences in the DFT code, 2 runs (82 atoms): 321 to 409 s each on 16 vCPUs (AMD EPYC)."]}